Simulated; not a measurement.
{"property": "binding energies and charge levels of a defect pair", "host": "silicon", "formula": "Si", "space_group": "Fd-3m", "defect": "In on a site of Si next to an interstitial Ni", "symbol": "In_Si–Ni_i", "method": "The defects' values and the gaps are calculated by DFT, and not measured. The main ones are the hybrid HSE06's, with r²SCAN's beside them where those were obtained. The program is the DFT code, a plane-wave PAW code, at 420 eV, with one mean-value k-point in each supercell. In every functional the cell is held at r²SCAN's lattice, and the host's sites and the distances between them are r²SCAN's. At each charge r²SCAN relaxed many starts in the small cell (sites, bonds made or broken, spins and random moves), and the best of those in the main cell. HSE06 then relaxed the best few at the charges that might be stable, with further starts where a carrier might settle on one atom. In the main cell the lowest states' energies add r²SCAN's change from that k-point to a 2×2×2 mesh. Charged cells have Kumagai and Oba's correction (Phys. Rev. B 89, 195205), by our own code, with the static permittivity. Band edges are the perfect crystal's in the same functional, a hybrid's from a coarse mesh plus r²SCAN's change to a fine one, and they aren't shifted to the measured gap. As a check of the size, r²SCAN's lowest structures were relaxed again in the large cell. There is no spin–orbit coupling, dispersion term or vibrational energy. Each run's spin is collinear and fixed. Open shells with no net spin were tried only on dangling bonds in a covalent crystal, or where some moments had turned over by themselves. Holes on separate anions were mostly tried only with parallel spins, so their net spin is undecided.", "known_error": "Against 60 measured levels of pairs, most of them in Si and none a deep one in an oxide, this method's HSE06 missed by 0.09 eV on average and by at most 0.42, so close levels or spins may be in the wrong order, and 14 of the 60 came out metastable or at or beyond a band's edge. Against 18 measured binding energies HSE06 missed by 0.21 eV on average and by at most 0.74, nearly always binding too strongly. Other functionals' values weren't checked against measurements. Levels in wide-gap oxides and nitrides are probably less sure, since they move with the share of exact exchange. The large cell moved about 95% of r²SCAN's levels and bindings by 0.09 eV or less, though it tends to move a layered host's further. Searching 61 defects again, with three times the random moves, found a lower state in HSE06 for 5 of them, by 0.2 to 0.5 eV, and at 7 of 183 stable charges.", "definitions": "The two parts are nearest neighbours of their kinds of site, and an interstitial lies beside its partner or on an atom beside it. A binding energy is the separate parts' energy less the pair's, so it's positive where they attract. At a fixed charge the parts share it in the cheapest way that their counted states allow, which may leave a hole (h⁺) or an electron (e⁻) to the crystal. At a given Fermi level each has its own stable charge, and electrons come and go at that level. A neutral defect is the lowest of its neutral state and its charged ones with their carriers given to the crystal, at the band's edge or self-trapped. Each charge has the lowest sites, shape and spin that were found for it, so a level may join states on unlike sites. Levels are thermodynamic. Stable charges, structures and unlabelled values are HSE06's. A level at or just beyond an edge is of a localised state, and may lie inside the real gap, above all where HSE06's is too narrow. Another functional's values are for the same charges, from its own valence band, and may lie outside its own gap. They're left out where no such state was obtained in it, or its lowest isn't counted. A state isn't counted if a carrier has over 30% of its weight spread on the far half of the atoms, so shallow, hydrogen-like levels are missing, and such a donor or acceptor shows as charged across the gap. Nor is one in which the host breaks down at an extreme charge, by joining its anions with more holes than the parts bring or by further atoms leaving their sites, though most that have a milder charge's shape do count, as do most pairs with v_O at +2. Such states weren't searched in full. A state's energy is its cell's less the perfect cell's, with its electrons exchanged at the valence band's top and no reservoir for its atoms. Its nearest atoms are in Å from its middle. An atom's moment is the spin in its share of the cell, which can be a neighbour's dangling bond's. A small v is a vacancy.", "notes_with_values_in_HSE06_unless_they_name_another_method": [], "band_gap_eV": {"HSE06": 1.14, "r2SCAN": 0.77}, "binding_energies": {"at_fixed_charge": [{"reaction": "In_Si(0) + Ni_i(0) + h⁺ → In_Si–Ni_i(+1)", "binding_eV": {"HSE06": 0.74}}, {"reaction": "In_Si(0) + Ni_i(0) → In_Si–Ni_i(0)", "binding_eV": {"HSE06": 0.62}}, {"reaction": "In_Si(-1) + Ni_i(0) → In_Si–Ni_i(-1)", "binding_eV": {"HSE06": 0.1, "r2SCAN": 0.11, "r2SCAN_in_the_large_cell": 0.11}}], "by_fermi_level_in_HSE06": [{"fermi_level": "the valence band's top", "reaction": "In_Si(0) + Ni_i(0) → In_Si–Ni_i(+1) + e⁻", "binding_eV": {"HSE06": 0.74}}, {"fermi_level": "mid-gap", "reaction": "In_Si(-1) + Ni_i(0) → In_Si–Ni_i(0) + e⁻", "binding_eV": {"HSE06": 0.18}}, {"fermi_level": "the conduction band's bottom", "reaction": "In_Si(-1) + Ni_i(0) → In_Si–Ni_i(-1)", "binding_eV": {"HSE06": 0.1}}], "between_neutral_defects_in_HSE06": {"binding_eV": {"HSE06": 0.62}, "with_their_carriers_in_the_crystal": []}}, "stable_charges_in_HSE06": [1, 0, -1], "charge_transition_levels": [{"transition": "(+1/0)", "above_valence_band_eV": {"HSE06": 0.12, "r2SCAN": 0.06, "r2SCAN_in_the_large_cell": 0.09}, "below_conduction_band_in_HSE06_eV": 1.02}, {"transition": "(0/-1)", "above_valence_band_eV": {"HSE06": 0.65, "r2SCAN": 0.37, "r2SCAN_in_the_large_cell": 0.38}, "below_conduction_band_in_HSE06_eV": 0.49}], "parts_alone": {"In_Si": {"stable_charges_in_HSE06": [0, -1], "charge_transition_levels": [{"transition": "(0/-1)", "above_valence_band_eV": {"HSE06": 0.14}, "below_conduction_band_in_HSE06_eV": 1.01}]}, "Ni_i": {"stable_charges_in_HSE06": [0], "charge_transition_levels": [], "levels_at_or_just_beyond_an_edge_in_HSE06": [{"transition": "(+1/0)", "above_valence_band_eV": {"HSE06": -0.02}, "below_conduction_band_in_HSE06_eV": 1.16}]}}, "states": [{"method": "HSE06, with r²SCAN's change to the finer mesh in its energy", "charge": 3, "stable_for_fermi_levels_eV": null, "net_spin_μB": 0, "structure": "One In lies 0.40 Å from a 4-fold site of Si, with 4 Si at 2.42 to 2.71 Å and 1 Ni at 2.45 Å. One Ni lies between the sites, with 1 In at 2.45 Å and 9 Si at 2.55 to 2.98 Å. Those two atoms are 2.45 Å apart.", "energy_eV": {"HSE06": -10800.214}, "of_which_Kumagai_Oba_correction_eV": 1.012}, {"method": "HSE06, with r²SCAN's change to the finer mesh in its energy", "charge": 1, "stable_for_fermi_levels_eV": [0.0, 0.12], "net_spin_μB": 0, "structure": "One Ni lies between the sites, with 5 Si at 2.29 to 2.36 Å and 1 In at 2.54 Å. One In lies on a 4-fold site of Si, with 4 Si at 2.48 to 2.75 Å and 1 Ni at 2.54 Å. Those two atoms are 2.54 Å apart.", "energy_eV": {"HSE06": -10801.458}, "of_which_Kumagai_Oba_correction_eV": 0.178, "nearest_atoms": ["Ni -0.31 -0.31 1.19", "In 0.31 0.31 -1.19", "Si -1.06 -1.06 3.22", "Si 1.77 -1.15 0.61", "Si -1.16 1.77 0.61", "Si 0.28 -2.52 1.79", "Si -2.52 0.28 1.79", "Si 1.83 1.83 -2.45", "Si -1.20 -1.20 -2.47"], "next_state_found": {"method": "HSE06, with r²SCAN's change to the finer mesh in its energy", "higher_by_eV": {"HSE06": 0.21}, "net_spin_μB": 2, "structure": "One In lies on a 4-fold site of Si, with 4 Si at 2.50 to 2.67 Å and 1 Ni at 2.54 Å. One Ni lies between the sites, with 5 Si at 2.28 to 2.35 Å and 1 In at 2.54 Å. Those two atoms are 2.54 Å apart. Its largest moments, in μB, are 0.43 on Ni, 0.15 on Si, 0.15 on Si and 0.14 on In."}}, {"method": "HSE06, with r²SCAN's change to the finer mesh in its energy", "charge": 0, "stable_for_fermi_levels_eV": [0.12, 0.65], "net_spin_μB": 1, "structure": "One Ni lies between the sites, with 5 Si at 2.27 to 2.36 Å and 1 In at 2.53 Å. One In lies on a 4-fold site of Si, with 4 Si at 2.48 to 2.67 Å and 1 Ni at 2.53 Å. Those two atoms are 2.53 Å apart. Its largest moments, in μB, are 0.44 on Ni and 0.10 on In.", "energy_eV": {"HSE06": -10801.334}, "of_which_Kumagai_Oba_correction_eV": 0, "nearest_atoms": ["Ni -0.32 -0.32 1.18", "In 0.32 0.32 -1.18", "Si -1.08 -1.08 3.18", "Si -1.17 1.76 0.50", "Si 1.76 -1.17 0.50", "Si 0.30 -2.53 1.76", "Si -2.53 0.30 1.76", "Si 1.81 1.81 -2.49", "Si -1.19 -1.19 -2.49"], "next_state_found": {"method": "HSE06, with r²SCAN's change to the finer mesh in its energy", "higher_by_eV": {"HSE06": 0.13}, "net_spin_μB": 1, "structure": "One In lies on a 4-fold site of Si, with 4 Si at 2.51 to 2.59 Å and 1 Ni at 2.79 Å. One Ni lies between the sites, with 9 Si at 2.35 to 2.93 Å and 1 In at 2.79 Å. Those two atoms are 2.79 Å apart. Its largest moments, in μB, are 0.77 on Ni."}}, {"method": "HSE06, with r²SCAN's change to the finer mesh in its energy", "charge": -1, "stable_for_fermi_levels_eV": [0.65, 1.14], "net_spin_μB": 0, "structure": "One In lies on a 4-fold site of Si, with 4 Si at 2.53 Å and 1 Ni at 3.09 Å. One Ni lies between the sites, with 6 Si at 2.32 to 2.37 Å and 1 In at 3.09 Å. Those two atoms are 3.09 Å apart.", "energy_eV": {"HSE06": -10800.681}, "of_which_Kumagai_Oba_correction_eV": 0.016, "nearest_atoms": ["In 0.89 -0.89 -0.89", "Ni -0.89 0.89 0.89", "Si -1.85 -0.99 1.85", "Si 0.99 1.85 1.85", "Si -1.85 1.85 -0.99", "Si -0.45 0.44 3.18", "Si -3.18 0.44 0.45", "Si -0.45 3.18 0.44", "Si -0.54 0.54 -2.40", "Si 2.40 0.54 0.54", "Si 2.35 -2.35 -2.35", "Si -0.54 -2.40 0.54"], "next_state_found": {"method": "HSE06, with r²SCAN's change to the finer mesh in its energy", "higher_by_eV": {"HSE06": 0.11}, "net_spin_μB": 0, "structure": "One In lies on a 4-fold site of Si, with 4 Si at 2.47 to 2.60 Å and 1 Ni at 2.55 Å. One Ni lies between the sites, with 5 Si at 2.23 to 2.38 Å and 1 In at 2.55 Å. Those two atoms are 2.55 Å apart."}}], "search": {"charges_tried": [-3, -2, -1, 0, 1, 2, 3], "r2SCAN_relaxations_in_the_small_cell": 354, "r2SCAN_relaxations_in_the_main_cell": 21, "HSE06_relaxations": 10}, "host_crystal": {"lattice": "relaxed in r²SCAN", "primitive_cell_Å": ["0.0000 2.7221 -2.7221", "-2.7221 -2.7221 0.0000", "0.0000 2.7221 2.7221"], "atoms_Å": ["Si -2.0415 0.6805 -2.0416", "Si -0.6805 2.0416 2.0416"], "static_permittivity_in_r2SCAN_xx_yy_zz": [11.7, 11.7, 11.7], "supercells": {"small": {"atoms": 64, "nearest_image_Å": 10.9}, "main": {"atoms": 216, "nearest_image_Å": 16.3, "matrix": [[-3, -6, -3], [-3, 0, 3], [-3, 0, -3]], "k_point": [0.23, -0.23, -0.25]}, "large": {"atoms": 512, "nearest_image_Å": 21.8}}}, "run_times": ["search of many r²SCAN relaxations, four at a time, in the small cell, 12 runs (64 to 65 atoms): 639 to 1,395 s each on 16 vCPUs (AMD EPYC).", "r²SCAN relaxation, in the main cell, 22 runs: 70 to 298 s each on 8 vCPUs (AMD EPYC).", "HSE06 band edges, in the primitive cell (2 atoms): 7 s on 32 vCPUs (AMD EPYC).", "r²SCAN band edges, in the primitive cell, 2 runs (2 atoms): 6 to 14 s each on 32 vCPUs (AMD EPYC).", "HSE06 relaxation, in the main cell, 11 runs: 7 to 43 s each on one H100.", "r²SCAN single point, in the main cell on 2×2×2 k-points, 17 runs: 87 to 318 s each on 16 vCPUs (AMD EPYC).", "r²SCAN single point, in the main cell, 8 runs: 74 to 253 s each on 8 vCPUs (AMD EPYC, Intel Xeon).", "r²SCAN relaxation, in the large cell: 113 s on 32 vCPUs (AMD EPYC).", "r²SCAN relaxation, in the large cell, 3 runs: 9 to 16 s each on one H100."]}